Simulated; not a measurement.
{"formula": "Sc2CuGa2", "space_group": "C2/m", "property": "relaxed structure and formation energy", "method": {"name": "r²SCAN", "program": "dft", "known_error": "On alloys and other crystals with few anions or none in our tests, it missed measured formation enthalpies by 0.05 eV per atom and volumes by 1.5% on average. Its competing phases and elements may have used any of our builds. Put on one zero, their energies agreed within 0.13 meV per atom in nine of ten, but about one magnetic run in fifty ended in another state."}, "notes": ["A learned potential took the relaxation's first steps, and DFT finished it. No distortion of lower symmetry was looked for, except any that an order of spins or orbitals brings, so the crystal may be unstable against one.", "The hull is built from a list of measured and predicted phases of these elements, in the same method. Most of those were relaxed by a learned potential and then loosely by DFT, which in a few left the potential's cell as it was.", "In our tests the cohesive energies of 22 transition metals missed by 0.4 eV per atom on average, and a compound carries its elements' errors in proportion.", "The states at the Fermi level are averaged over about 0.1 eV.", "A label such as Sc1 counts that element's sites, in the structure's order.", "The formation energy is relative to hcp Sc (ferromagnetic in r²SCAN, unlike the real metal; the moments lower that metal by about 40 meV per Sc atom), fcc Cu and α-Ga.", "Our list of phases has no other structure of this formula, so none was compared."], "structure": {"cell": {"a": 9.936, "b": 4.124, "c": 9.77, "beta": 117.05}, "sites": [["Sc", "4i", 0.0138, 0, 0.3324], ["Sc", "4i", 0.1803, 0, 0.1041], ["Cu", "4i", 0.2772, 0, 0.6553], ["Ga", "4i", 0.3558, 0, 0.4328], ["Ga", "4i", 0.4739, 0, 0.1171]], "relaxed_in": "r²SCAN", "before_relaxation": {"source": "a calculated one from the Alexandria database", "space_group": "C2/m", "cell": {"a": 10.016, "b": 4.163, "c": 9.791, "beta": 116.88}, "sites": [["Sc", "4i", 0.0125, 0, 0.3318], ["Sc", "4i", 0.1797, 0, 0.1028], ["Cu", "4i", 0.2778, 0, 0.6561], ["Ga", "4i", 0.356, 0, 0.4321], ["Ga", "4i", 0.4721, 0, 0.1173]]}}, "values": {"formation_energy_eV_per_atom": -0.597, "energy_above_hull_meV_per_atom": 13, "cohesive_energy_eV_per_atom": 4.12, "band_gap_eV": 0.0, "states_at_fermi_level_per_eV_per_atom": 0.49, "unenhanced_sommerfeld_coefficient_mJ_per_K2_per_mol_of_atoms": 1.15, "density_g_per_cm3": 5.46, "volume_Å3_per_atom": 17.83, "magnetic_order": "none", "dimensions_of_bonding": 3, "is_polar": false, "nearest_neighbours_Å": {"Cu–Ga": 2.39, "Sc–Ga": 2.84}, "neighbours": {"Sc1": "7 Ga at 2.84 to 3.08 Å, 4 Cu (2 at 2.89, 1 at 2.95 and 1 at 3.05 Å) and 4 Sc (1 at 3.33, 1 at 3.41 and 2 at 3.67 Å)", "Sc2": "6 Ga (1 at 2.86, 3 at 2.87 and 2 at 2.95 Å), 2 Cu at 3.01 Å and 6 Sc at 3.22 to 3.67 Å", "Cu": "4 Ga (2 at 2.39, 1 at 2.46 and 1 at 2.62 Å) and 6 Sc at 2.89 to 3.05 Å", "Ga1": "3 Cu (2 at 2.39 and 1 at 2.62 Å), 1 Ga at 2.55 Å and 6 Sc at 2.87 to 3.08 Å", "Ga2": "1 Cu at 2.46 Å, 1 Ga at 2.57 Å and 7 Sc at 2.84 to 2.95 Å"}, "shortest_distances_of_other_pairs_Å": {"Cu–Cu": 3.5}, "lowest_mixture_of_other_formulas": [{"formula": "ScCuGa", "space_group": "Imm2", "share_of_atoms": 0.6, "formation_energy_eV_per_atom": -0.561, "structure_is_from": "Alexandria"}, {"formula": "ScGa", "space_group": "Cmcm", "share_of_atoms": 0.4, "formation_energy_eV_per_atom": -0.683, "structure_is_from": "the Materials Project"}], "energy_above_that_mixture_meV_per_atom": 13}, "notes_on_the_results": {"notes": ["The relaxed crystal is itself among the listed phases, one from Alexandria.", "No lower state came from starting with parallel or opposed spins."]}, "run_times": {"relaxation_and_ground_state": ["The learned potential PET-MAD, first guess at the structure, which DFT may not use (10 atoms): 13 s on 4 vCPUs (AMD EPYC).", "r²SCAN single point, 2 runs (10 atoms): 14 s (200 k-points, light settings) and 22 s (64 k-points, spin-polarised) on 4 vCPUs (AMD EPYC).", "r²SCAN single point, 9 runs: from 6 s (10 atoms, 200 k-points, spin-polarised, light settings) to 19 s (20 atoms, 100 k-points, spin-polarised, light settings) on 16 vCPUs (AMD EPYC), summing to 1.9 min.", "r²SCAN relaxation (10 atoms, 240 k-points, 5 steps): 14 s on 16 vCPUs (AMD EPYC).", "r²SCAN single point with band energies (10 atoms, 288 k-points, bands at 346 k-points): 16 s on 16 vCPUs (AMD EPYC).", "Together these used 42 vCPU-minutes."]}}